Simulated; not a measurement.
{"formula": "C40H28O2P2", "space_group": "P-1", "property": "relaxed structure and formation energy", "method": {"name": "r²SCAN+rVV10", "program": "dft", "known_error": "On molecular and organic crystals with hydrogen in our tests, none with a Hubbard U, it put 14 formation energies 0.1 eV per atom below their measured enthalpies, and made volumes 5% too small, on average. Its competing phases and elements may have used any of our builds. Put on one zero, their energies agreed within 0.13 meV per atom in nine of ten, but about one magnetic run in fifty ended in another state."}, "notes": ["The hull is built from a list of measured and predicted phases of these elements, in the same method. Most of those were relaxed by a learned potential and then loosely by DFT, which in a few left the potential's cell as it was.", "The formation energy leaves out zero-point energy, which matters with so much hydrogen.", "The cohesive energy is relative to free atoms, and not to free molecules.", "An organic compound can lie far above the hull and still keep, since its bonds change only over high barriers.", "The groups are judged by their atoms' distances, and leave out bonds to metals.", "A label such as C1 counts that element's sites, in the structure's order.", "The formation energy is relative to graphite, H₂ molecules, black P (measured enthalpies usually start from red P or else from white P, which lies higher) and O₂ molecules.", "Our list of phases has no other structure of this formula, so none was compared.", "In a crystal of molecules, the gap in r²SCAN+rVV10 was typically 35 to 45% narrower than by G₀W₀ in our tests."], "structure": {"cell": {"a": 9.011, "b": 9.281, "c": 9.926, "alpha": 66.85, "beta": 71.88, "gamma": 77.66}, "sites": [["C", "2i", 0.024, 0.2577, 0.4311], ["C", "2i", 0.0798, 0.4896, 0.4603], ["C", "2i", 0.095, 0.8723, 0.8828], ["C", "2i", 0.1286, 0.7229, 0.4928], ["C", "2i", 0.1344, 0.3616, 0.4058], ["C", "2i", 0.1737, 0.8048, 0.9971], ["C", "2i", 0.1854, 0.5965, 0.4365], ["C", "2i", 0.1794, 0.9118, 0.7317], ["C", "2i", 0.1884, 0.4517, 0.8823], ["C", "2i", 0.2194, 0.3462, 0.8065], ["C", "2i", 0.2304, 0.4063, 0.0179], ["C", "2i", 0.2892, 0.1941, 0.8674], ["C", "2i", 0.2945, 0.3429, 0.3292], ["C", "2i", 0.3015, 0.2546, 0.0791], ["C", "2i", 0.3284, 0.1479, 0.0041], ["C", "2i", 0.3431, 0.5731, 0.3617], ["C", "2i", 0.3368, 0.7777, 0.9606], ["C", "2i", 0.3419, 0.8848, 0.6947], ["C", "2i", 0.3961, 0.4483, 0.3094], ["C", "2i", 0.4219, 0.8186, 0.8092], ["H", "2i", 0.0319, 0.1056, 0.0885], ["H", "2i", 0.0652, 0.1596, 0.3909], ["H", "2i", 0.1083, 0.774, 0.115], ["H", "2i", 0.1197, 0.9659, 0.6415], ["H", "2i", 0.1325, 0.5696, 0.8358], ["H", "2i", 0.2096, 0.8054, 0.4714], ["H", "2i", 0.1884, 0.3819, 0.7], ["H", "2i", 0.2075, 0.4893, 0.0757], ["H", "2i", 0.312, 0.1118, 0.8087], ["H", "2i", 0.3782, 0.0282, 0.0547], ["H", "2i", 0.3973, 0.7261, 0.0503], ["H", "2i", 0.4047, 0.9176, 0.5761], ["H", "2i", 0.4238, 0.6539, 0.3451], ["H", "2i", 0.5188, 0.4334, 0.2513], ["P", "2i", 0.3667, 0.1876, 0.2503], ["O", "2i", 0.3184, 0.029, 0.3557]], "relaxed_in": "r²SCAN+rVV10", "before_relaxation": {"source": "a measured one from the Crystallography Open Database", "space_group": "P-1", "cell": {"a": 9.102, "b": 9.505, "c": 9.926, "alpha": 67.71, "beta": 71.73, "gamma": 77.67}, "sites": [["C", "2i", 0.0211, 0.2586, 0.4377], ["C", "2i", 0.0794, 0.4882, 0.4602], ["C", "2i", 0.1043, 0.8625, 0.8831], ["C", "2i", 0.1279, 0.7205, 0.4867], ["C", "2i", 0.1328, 0.3611, 0.4083], ["C", "2i", 0.1824, 0.7965, 0.9948], ["C", "2i", 0.1844, 0.593, 0.4337], ["C", "2i", 0.1866, 0.9055, 0.7335], ["C", "2i", 0.1991, 0.4421, 0.8807], ["C", "2i", 0.2264, 0.3381, 0.8073], ["C", "2i", 0.2375, 0.3992, 0.0168], ["C", "2i", 0.2889, 0.1902, 0.8698], ["C", "2i", 0.291, 0.3407, 0.3306], ["C", "2i", 0.301, 0.2511, 0.0805], ["C", "2i", 0.3245, 0.1461, 0.0067], ["C", "2i", 0.3403, 0.5676, 0.3591], ["C", "2i", 0.3439, 0.7742, 0.9571], ["C", "2i", 0.3474, 0.884, 0.6947], ["C", "2i", 0.3917, 0.4442, 0.3084], ["C", "2i", 0.4277, 0.8185, 0.8068], ["H", "2i", 0.005, 0.1219, 0.0911], ["H", "2i", 0.0537, 0.1749, 0.4029], ["H", "2i", 0.1262, 0.7667, 0.0966], ["H", "2i", 0.133, 0.9496, 0.6577], ["H", "2i", 0.1545, 0.5422, 0.8386], ["H", "2i", 0.1966, 0.7908, 0.4681], ["H", "2i", 0.2024, 0.3681, 0.7141], ["H", "2i", 0.2203, 0.4709, 0.0659], ["H", "2i", 0.3073, 0.1195, 0.8195], ["H", "2i", 0.3648, 0.0447, 0.0503], ["H", "2i", 0.3967, 0.729, 0.0335], ["H", "2i", 0.4028, 0.9135, 0.5927], ["H", "2i", 0.4109, 0.635, 0.343], ["H", "2i", 0.497, 0.4296, 0.2579], ["P", "2i", 0.3626, 0.1873, 0.2522], ["O", "2i", 0.3134, 0.0354, 0.356]]}}, "values": {"formation_energy_eV_per_atom": -0.055, "energy_above_hull_meV_per_atom": 158, "cohesive_energy_eV_per_atom": 5.42, "band_gap_eV": 2.47, "gap_is_direct": true, "least_direct_gap_eV": 2.47, "density_g_per_cm3": 1.39, "volume_Å3_per_atom": 10.02, "magnetic_order": "none", "covalent_groups_of_non_metals_per_formula_unit": {"C40H28O2P2": 1}, "dimensions_of_bonding": 0, "is_polar": false, "nearest_neighbours_Å": {"C–H": 1.08, "C–C": 1.36, "P–O": 1.49}, "neighbours": {"C1, C3, C4, C6, C8, C9, C10, C11, C12, C15, C16, C17, C18 and C19": "1 H at 1.08 to 1.09 Å and 2 C at 1.36 to 1.43 Å (C–C–C 120 to 122°)", "C2, C5 and C7": "3 C at 1.40 to 1.43 Å", "C13, C14 and C20": "2 C at 1.39 to 1.42 Å (120° apart) and 1 P at 1.80 to 1.81 Å", "H1, H2, H3, H4, H5, H6, H7, H8, H9, H10, H11, H12, H13 and H14": "1 C at 1.08 to 1.09 Å", "P": "1 O at 1.49 Å and 3 C (1 at 1.80 and 2 at 1.81 Å)", "O": "1 P at 1.49 Å"}, "lowest_mixture_of_other_formulas": [{"formula": "C", "share_of_atoms": 0.449}, {"formula": "CH4", "space_group": "I-43m", "share_of_atoms": 0.347, "formation_energy_eV_per_atom": -0.258, "structure_is_from": "the Materials Project"}, {"formula": "C4H12P2O3", "space_group": "C2/c", "share_of_atoms": 0.194, "formation_energy_eV_per_atom": -0.635, "structure_is_from": "OQMD"}, {"formula": "P", "share_of_atoms": 0.009}], "energy_above_that_mixture_meV_per_atom": 158}, "measured": ["Measured at 223 K: a = 9.102 Å, b = 9.505 Å, c = 9.926 Å, α = 67.71°, β = 71.73° and γ = 77.67° (Inorganic Chemistry, 2011; COD 4325847). The relaxed volume is 3.8% smaller. In the measured cell, the relaxed fractional coordinates put every atom but H within 0.12 Å of its measured place, and every H within 0.30 Å. A measured place of H is often rough, above all where it was found with X-rays, which hardly see H and put it too near the atom that it is bonded to."], "notes_on_the_results": {"notes": ["DFT reaches this structure both by itself and after a learned potential has taken the relaxation's first steps. No distortion of lower symmetry was looked for, except any that an order of spins or orbitals brings, so the crystal may be unstable against one.", "The strongest bonds, judged by their lengths, form separate C₄₀H₂₈P₂O₂ groups, and the shortest contact between those is H–H at 2.18 Å. Between atoms other than H it is C–O at 3.15 Å.", "No moments survive from a start with parallel spins.", "The band gap is direct, at the zone-boundary point k = (0.5, 0.5, 0). Here k is in the reciprocal axes of the conventional cell."]}, "run_times": {"relaxation_and_ground_state": ["The learned potential PET-MAD, first guess at the structure, which DFT may not use (72 atoms): 60 s on 4 vCPUs (AMD EPYC).", "r²SCAN+rVV10 single point, 2 runs (72 atoms, 12 k-points, spin-polarised): 32 to 34 s each on 16 vCPUs (Intel Xeon).", "r²SCAN+rVV10 relaxation, 4 runs (72 atoms): from 23 s (12 k-points, 8 steps) to 62 s (4×4×4 k-mesh, 2 steps) on 16 vCPUs, summing to 2.6 min.", "r²SCAN+rVV10 single point with band energies, 3 runs (72 atoms, 12 k-points): from 19 s (bands at 24 k-points) to 43 s (bands at 45 k-points) on 16 vCPUs (Intel Xeon), summing to 1.7 min.", "Together these used 90 vCPU-minutes."]}}